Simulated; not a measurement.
{"material": "amorphous SiO₂/largely crystalline HfO₂ with an oxide layer of Mo", "family": "dipole layers between amorphous silica and largely crystalline hafnia", "design": {"dopant": "Mo", "codopant": null, "share": 50}, "added_cations_1e14_per_cm2": {"Mo": 7.26}, "method": "Learned potentials made this structure. NEP89 quenched the two films, and PET-MAD relaxed them, and then, with every mass set to 25 u, melted the middle of the stack at 5000 K, held it at 3200 K for 4.5 ps, cooled it to 1400 K in 9 ps and then to 100 K, and relaxed it. r²SCAN at 500 eV (PAW, Γ point, dipole correction) then relaxed it for up to 12 steps, towards 0.12 eV/Å. Atoms tagged 0 stayed where the potentials put them, and those tagged 2 moved as one body. The undoped stacks' and crystalline oxides' values were calculated beforehand in the DFT code, with the same PAW files. A threshold shift is the vacuum step of a blank, which is the same stack with a layer of HfO₂, less this stack's.", "check_against_measurements": "This method missed its check: for six elements, differences between mean shifts were 0.32 V off, where 0.25 was allowed and predicting no change gives 0.44. That supports a large change's direction, and not its size. The other quantities are unchecked. No measured shift was compared for Mo.", "limits": "There is no silicon channel, gate metal or fixed charge, and the layer was put at the interface by hand. The potentials have no explicit long-range electrostatics. PET-MAD's energies favour large dipoles more than r²SCAN's do, so it probably exaggerates differences between layers. The slab's free faces can set its gap. The melt's height is fixed by an assumed volume for each oxide, which the added thickness mostly repeats.", "note": "This is one small glass. Its step scatters from glass to glass by 0.6 to 1.2 V, depending on the layer, so only the mean of many is a prediction. A state's shares are as the DFT code divides it among the atoms, and another division would give other shares.", "zero_of_the_shifts": "The blank only adds HfO₂ to HfO₂, which should shift nothing, yet its vacuum step lies 0.26 ± 0.05 V from that of the stack with no layer, for an unknown cause. So the zero of these shifts is unsure by about that much, and those from the blank were mostly more negative than the measured ones. This layer's mean shift is negative from the blank and positive from the stack with no layer, so the calculation doesn't show which way it moves a threshold.", "threshold_shift_of_all_cells_V": {"mean": -0.252, "standard_error": 0.083, "cells": 124, "mean_from_the_stack_with_no_layer": 0.008}, "r2SCAN": {"vacuum_step_hafnia_less_silica_eV": -1.612, "slab_gap_eV": 2.4, "highest_filled_state_shares": {"Si": 0.0, "O": 0.96, "Hf": 0.01, "Mo": 0.03}, "lowest_empty_state_shares": {"Si": 0.0, "O": 0.38, "Hf": 0.02, "Mo": 0.59}, "threshold_shift_V": -0.014, "largest_force_left_eV_per_angstrom": 0.125, "dopants": {"Mo": {"effective_coordination_number": 4.06, "oxygen_bond_angstrom": 1.795, "share_of_its_oxygens_on_Si": 0.16, "share_of_its_oxygens_on_Hf": 0.32}}, "Si_O_Si_bridges": 45, "oxygens_on_one_Si": 6, "O_O_bonds": 0}, "structure_from_the_learned_potentials": {"cell_angstrom": [10.5, 10.5, 31.0], "elements": "Si Si O O Si O O Si O Si Si Si O O O O Si Si O O O O Si O O O O O Si O Si O O O O O Si O Si O Si O O O O O O O O O Si O Si Si Si Si O Si O O O O O Si Si O O O O O O Si O O O O O O Hf O O O O O Hf O O Hf O Hf O O Hf O O O Hf Hf O Hf Hf O O Hf O O O O Hf Hf O Hf Hf Hf O O O O Hf O O O O O O O Hf O Hf Hf O O Hf O O O O Hf Hf Hf O Hf O O O O Mo O O Mo O O O Mo Mo O O Mo O O O O O O O O Mo O Mo O O Mo O O O O", "tags": "10011110111001011101001010100101101010011100011111101000111000010011101011221221211222222111112112122221121222212121111222111111212221212121112211111111111111111111111111111111", "positions_angstrom": [[8.097, 2.292, 11.702], [10.06, 7.42, 6.415], [2.42, 7.739, 7.554], [3.609, 8.113, 9.876], [10.475, 0.84, 13.213], [0.579, 3.363, 9.598], [6.345, 5.653, 10.242], [6.4, 3.985, 6.962], [5.758, 10.478, 10.969], [2.501, 1.844, 11.872], [5.75, 0.409, 15.273], [7.18, 6.887, 6.109], [9.618, 8.591, 7.467], [4.013, 1.446, 12.329], [2.889, 2.609, 8.478], [0.678, 9.459, 9.998], [1.015, 4.244, 10.89], [7.642, 4.801, 9.707], [6.654, 5.325, 6.019], [1.13, 5.801, 10.314], [2.307, 5.9, 5.758], [6.117, 7.909, 5.378], [5.012, 5.279, 11.098], [0.992, 3.598, 6.952], [4.166, 4.337, 10.088], [8.722, 7.001, 5.549], [9.856, 7.574, 11.386], [6.251, 1.048, 8.525], [8.091, 9.01, 7.832], [5.446, 4.388, 12.361], [3.432, 8.661, 8.404], [2.206, 0.975, 10.559], [1.473, 1.381, 12.995], [0.709, 1.144, 8.399], [7.941, 3.629, 10.794], [4.889, 4.062, 7.531], [10.075, 6.078, 10.841], [2.571, 5.163, 8.232], [4.986, 8.916, 6.003], [1.82, 8.017, 11.896], [1.566, 0.143, 9.338], [10.378, 9.879, 12.498], [0.806, 8.001, 5.511], [0.138, 6.085, 7.176], [6.625, 2.439, 6.38], [7.322, 0.026, 15.589], [8.007, 1.13, 10.591], [10.217, 4.72, 11.817], [9.442, 1.92, 12.556], [8.911, 5.805, 9.753], [3.374, 7.92, 11.452], [2.778, 10.134, 8.396], [0.447, 8.773, 11.466], [1.266, 2.675, 8.286], [3.678, 4.028, 8.598], [6.469, 0.862, 6.901], [4.132, 6.506, 11.725], [4.853, 0.021, 12.319], [6.882, 2.282, 12.786], [7.447, 4.266, 8.161], [7.717, 10.283, 6.844], [4.834, 8.659, 7.61], [3.55, 8.438, 5.317], [6.88, 0.276, 9.841], [1.484, 5.181, 7.006], [7.299, 7.582, 7.594], [2.196, 3.44, 11.658], [7.68, 9.456, 9.327], [5.622, 2.046, 15.13], [5.354, 0.035, 5.976], [3.974, 9.181, 12.238], [2.321, 7.546, 5.939], [10.338, 0.916, 21.753], [6.507, 7.42, 18.373], [3.668, 4.385, 25.632], [6.114, 7.879, 25.68], [5.13, 0.802, 21.773], [6.434, 6.127, 23.868], [7.55, 0.879, 24.148], [2.629, 6.162, 20.091], [3.713, 6.124, 23.672], [9.2, 7.584, 18.022], [2.538, 7.955, 21.915], [8.967, 9.627, 23.671], [7.551, 4.378, 24.154], [8.921, 7.88, 25.629], [3.667, 0.88, 25.623], [2.302, 7.876, 24.15], [6.109, 0.875, 25.673], [1.357, 4.384, 20.399], [5.35, 3.678, 21.094], [7.834, 0.924, 21.99], [9.281, 9.622, 21.555], [7.793, 9.591, 20.205], [8.915, 0.881, 25.624], [0.196, 9.64, 20.001], [1.227, 7.814, 20.137], [10.215, 6.127, 25.257], [10.372, 7.88, 21.75], [2.302, 4.378, 24.154], [4.967, 9.625, 25.251], [6.432, 2.629, 23.866], [1.187, 9.628, 23.87], [6.557, 7.892, 20.341], [2.499, 2.636, 20.158], [6.113, 4.374, 25.683], [0.149, 6.088, 20.057], [8.961, 2.632, 23.672], [4.964, 6.126, 25.259], [2.299, 0.879, 24.152], [3.712, 2.635, 23.673], [9.287, 6.12, 21.596], [7.554, 7.877, 24.153], [3.878, 2.441, 21.54], [1.183, 6.127, 23.863], [7.841, 7.785, 22.012], [5.356, 7.13, 14.679], [5.289, 9.577, 19.744], [9.191, 2.645, 21.534], [8.919, 4.385, 25.629], [3.715, 9.625, 23.667], [1.182, 2.628, 23.862], [1.811, 9.61, 16.068], [5.067, 8.008, 21.769], [2.775, 4.4, 22.01], [0.018, 2.656, 19.93], [1.2, 0.942, 20.198], [1.382, 7.714, 17.975], [10.214, 9.627, 25.259], [3.87, 6.264, 21.588], [0.864, 7.875, 25.679], [0.858, 0.879, 25.681], [4.964, 2.628, 25.258], [5.567, 5.996, 20.546], [0.862, 4.375, 25.68], [7.862, 4.439, 21.983], [3.671, 7.878, 25.622], [3.922, 9.644, 21.52], [10.213, 2.628, 25.256], [4.037, 0.133, 18.356], [6.562, 4.538, 18.484], [6.608, 0.796, 20.264], [6.438, 9.626, 23.86], [8.961, 6.129, 23.671], [2.756, 9.748, 19.82], [4.824, 1.58, 19.328], [7.944, 6.468, 17.737], [7.953, 6.039, 20.03], [0.613, 5.677, 16.029], [0.249, 4.397, 17.134], [4.339, 4.401, 14.692], [10.216, 8.098, 15.519], [2.52, 7.107, 15.051], [1.293, 0.959, 16.228], [1.229, 7.868, 16.194], [2.067, 0.932, 17.99], [2.509, 0.791, 21.951], [8.344, 0.917, 16.875], [7.274, 0.838, 18.274], [4.344, 6.11, 17.007], [7.112, 4.336, 14.597], [7.625, 2.709, 20.142], [5.526, 10.36, 13.773], [0.536, 2.764, 16.432], [9.976, 0.406, 17.356], [10.396, 0.712, 14.836], [6.739, 4.46, 20.184], [8.388, 2.534, 16.405], [5.876, 3.46, 13.936], [4.828, 10.437, 16.521], [9.178, 4.751, 17.879], [4.148, 6.154, 15.329], [10.414, 4.338, 21.872], [1.529, 4.482, 18.314], [2.608, 1.544, 15.384], [7.747, 6.416, 16.066]]}, "structure_after_r2SCAN": {"cell_angstrom": [10.5, 10.5, 31.0], "elements": "Si Si O O Si O O Si O Si Si Si O O O O Si Si O O O O Si O O O O O Si O Si O O O O O Si O Si O Si O O O O O O O O O Si O Si Si Si Si O Si O O O O O Si Si O O O O O O Si O O O O O O Hf O O O O O Hf O O Hf O Hf O O Hf O O O Hf Hf O Hf Hf O O Hf O O O O Hf Hf O Hf Hf Hf O O O O Hf O O O O O O O Hf O Hf Hf O O Hf O O O O Hf Hf Hf O Hf O O O O Mo O O Mo O O O Mo Mo O O Mo O O O O O O O O Mo O Mo O O Mo O O O O", "tags": "10011110111001011101001010100101101010011100011111101000111000010011101011221221211222222111112112122221121222212121111222111111212221212121112211111111111111111111111111111111", "positions_angstrom": [[8.193, 2.296, 11.62], [10.06, 7.42, 6.415], [2.42, 7.739, 7.554], [3.63, 8.143, 9.887], [10.52, 0.86, 13.215], [0.59, 3.37, 9.601], [6.384, 5.645, 10.253], [6.4, 3.985, 6.962], [5.785, 10.511, 10.906], [2.527, 1.844, 11.862], [6.171, 0.586, 15.081], [7.18, 6.887, 6.109], [9.618, 8.591, 7.467], [4.042, 1.452, 12.276], [2.889, 2.609, 8.478], [0.692, 9.447, 10.003], [1.027, 4.25, 10.894], [7.685, 4.822, 9.686], [6.654, 5.325, 6.019], [1.16, 5.809, 10.327], [2.307, 5.9, 5.758], [6.117, 7.909, 5.378], [5.036, 5.29, 11.088], [0.992, 3.598, 6.952], [4.169, 4.365, 10.083], [8.722, 7.001, 5.549], [9.914, 7.575, 11.426], [6.251, 1.048, 8.525], [8.091, 9.01, 7.832], [5.412, 4.377, 12.357], [3.432, 8.661, 8.404], [2.185, 0.978, 10.56], [1.532, 1.371, 13.016], [0.709, 1.144, 8.399], [8.04, 3.632, 10.723], [4.889, 4.062, 7.531], [10.105, 6.091, 10.848], [2.571, 5.163, 8.232], [4.986, 8.916, 6.003], [1.889, 8.077, 11.922], [1.563, 0.14, 9.337], [10.42, 9.895, 12.515], [0.806, 8.001, 5.511], [0.138, 6.085, 7.176], [6.625, 2.439, 6.38], [7.76, 0.251, 15.282], [8.089, 1.123, 10.526], [10.233, 4.73, 11.816], [9.52, 1.932, 12.502], [8.942, 5.844, 9.746], [3.442, 7.965, 11.473], [2.778, 10.134, 8.396], [0.491, 8.786, 11.488], [1.266, 2.675, 8.286], [3.678, 4.028, 8.598], [6.469, 0.862, 6.901], [4.202, 6.542, 11.734], [4.933, 0.07, 12.273], [6.949, 2.318, 12.658], [7.447, 4.266, 8.161], [7.717, 10.283, 6.844], [4.834, 8.659, 7.61], [3.55, 8.438, 5.317], [6.925, 0.287, 9.815], [1.484, 5.181, 7.006], [7.299, 7.582, 7.594], [2.206, 3.439, 11.656], [7.693, 9.445, 9.324], [5.976, 2.23, 15.067], [5.354, 0.035, 5.976], [4.091, 9.198, 12.272], [2.321, 7.546, 5.939], [10.926, 1.051, 21.462], [7.099, 7.561, 18.073], [4.282, 4.508, 25.313], [6.728, 8.003, 25.36], [5.746, 0.917, 21.491], [7.047, 6.251, 23.548], [8.164, 1.003, 23.828], [3.228, 6.3, 19.763], [4.326, 6.248, 23.352], [9.748, 7.806, 17.624], [3.144, 8.068, 21.609], [9.581, 9.75, 23.352], [8.165, 4.502, 23.834], [9.535, 8.003, 25.309], [4.281, 1.004, 25.304], [2.916, 8.0, 23.83], [6.723, 0.998, 25.353], [1.951, 4.522, 20.085], [5.936, 3.844, 20.824], [8.44, 1.052, 21.666], [9.877, 9.751, 21.24], [8.384, 9.72, 19.895], [9.529, 1.005, 25.305], [0.774, 9.771, 19.697], [1.833, 7.962, 19.83], [10.829, 6.251, 24.937], [10.986, 8.012, 21.439], [2.916, 4.502, 23.834], [5.581, 9.749, 24.932], [7.046, 2.753, 23.546], [1.801, 9.752, 23.55], [7.14, 8.036, 20.04], [3.053, 2.76, 19.864], [6.726, 4.498, 25.364], [0.742, 6.236, 19.718], [9.575, 2.756, 23.352], [5.578, 6.249, 24.94], [2.913, 1.003, 23.833], [4.326, 2.759, 23.354], [9.897, 6.26, 21.268], [8.167, 8.001, 23.834], [4.489, 2.553, 21.194], [1.797, 6.25, 23.543], [8.452, 7.902, 21.681], [5.975, 7.591, 14.544], [5.875, 9.718, 19.458], [9.777, 2.78, 21.221], [9.533, 4.508, 25.31], [4.329, 9.748, 23.348], [1.796, 2.751, 23.543], [2.148, 9.776, 15.732], [5.669, 8.132, 21.472], [3.369, 4.538, 21.681], [0.579, 2.794, 19.636], [1.753, 1.086, 19.908], [1.888, 7.878, 17.619], [10.828, 9.75, 24.939], [4.465, 6.376, 21.266], [1.478, 7.999, 25.36], [1.472, 1.003, 25.362], [5.578, 2.751, 24.939], [6.178, 6.138, 20.241], [1.476, 4.499, 25.36], [8.461, 4.577, 21.647], [4.285, 8.002, 25.302], [4.523, 9.765, 21.231], [10.827, 2.752, 24.937], [4.591, 0.268, 18.137], [7.129, 4.67, 18.188], [7.207, 0.926, 19.957], [7.052, 9.75, 23.54], [9.575, 6.253, 23.352], [3.329, 9.821, 19.525], [5.35, 1.732, 19.124], [8.536, 6.632, 17.428], [8.565, 6.154, 19.682], [1.329, 5.86, 15.69], [0.865, 4.566, 16.794], [5.067, 4.824, 14.885], [10.71, 8.149, 15.123], [3.101, 7.412, 14.674], [1.703, 1.02, 16.071], [1.708, 7.91, 15.835], [2.578, 1.048, 17.75], [3.112, 0.905, 21.63], [8.879, 1.116, 16.548], [7.769, 0.898, 17.926], [4.745, 6.89, 16.89], [7.674, 4.422, 14.134], [8.192, 2.841, 19.824], [5.76, 10.513, 13.644], [0.956, 2.973, 16.06], [10.512, 0.805, 17.3], [10.461, 0.793, 14.853], [7.332, 4.598, 19.883], [8.761, 2.75, 16.208], [6.238, 3.639, 13.864], [5.288, 10.527, 16.314], [9.805, 4.968, 17.531], [4.766, 6.634, 15.217], [11.013, 4.485, 21.555], [2.128, 4.546, 17.994], [2.95, 1.732, 15.205], [8.265, 6.483, 15.771]]}, "run_times": ["melt and quench of 2 cells with the learned potential PET-MAD, 64 runs (176 atoms): 2,245 to 7,920 s each on 4 vCPUs (AMD EPYC, Intel Xeon).", "r²SCAN relaxation, 128 runs (176 atoms): 134 to 1,519 s each on 16 vCPUs (AMD EPYC, Intel Xeon).", "HSE06 single point, 4 runs (176 atoms): 613 to 1,022 s each on 16 vCPUs (AMD EPYC, Intel Xeon)."]}